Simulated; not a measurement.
{"formula": "Mg2VN3", "space_group": "Cmc2_1", "property": "point defect", "of": {"defect": "Al on Mg's site"}, "method": {"name": "HSE06 supercell at one k-point, with the atoms held where r²SCAN left them after a search in PBEsol, and corrected for its size", "program": "VASP 6.6.1, with our DFT code for the band gap and the permittivities, and pydefect 0.10.1 for the correction"}, "notes": ["Charges from +1 to −1 were calculated, in a supercell of 72 atoms whose images lie 9.8 Å apart. There, at one mean-value k-point, away from Γ, VASP relaxed ten defect structures with PBEsol, and then, with r²SCAN, the best at each charge that the defect held. A relaxation stops, often at its first step in the second functional, once it is predicted to gain under 4 meV more in the first or 8 meV in the second, and that gain is counted. One that runs out of steps may have up to 50 meV left. The size correction (after Kumagai and Oba) uses a static permittivity of 10.4 to 14.4 by axis.", "Only the nearest neighbours are listed, so longer bonds may be left out.", "The remaining notes are on the crystal's structure and ground state.", "The gap in r²SCAN is typically 20 to 30% too narrow, by our tests."], "caution": "Some of these results are doubtful; see the notes after them.", "structure": {"cell": {"a": 9.849, "b": 5.788, "c": 5.05}, "sites": [["Mg", "8b", 0.1648, 0.1661, 0], ["V", "4a", 0, 0.3361, 0.4943], ["N", "4a", 0, 0.3641, 0.1296], ["N", "8b", 0.1484, 0.1839, 0.5824]], "relaxed_in": "r²SCAN", "starting_structure": "a calculated one from the Materials Project"}, "values": {"host_band_gap_eV": 3.06, "stable_charges": [1, 0], "further_charges_may_be_stable": true, "transition_levels": [{"charges": "+1/0", "above_valence_band_eV": 2.34, "below_conduction_band_eV": 0.71}]}, "ground_state": {"method": "r²SCAN", "program": "our DFT code", "energy_above_hull_meV_per_atom": 0, "magnetic_order": "none"}, "notes_on_the_results": {"notes": ["VASP then ran HSE06 on three of the defect's structures and on the perfect cell, with the atoms held. Those are the states that were stable in r²SCAN or might become so, and the hybrid hasn't tested any other charge. The valence-band top is the perfect cell's highest level, moved by r²SCAN's step from its k-point to the true top, and the gap of 3.1 eV is HSE06's by our DFT code.", "As the Fermi level rises through the gap, the defect's charge goes from +1 to 0. (+1/0) lies 2.34 eV above the valence-band top and 0.71 eV below the conduction-band bottom. No negative state was found to be stable in the gap.", "Counting from the valence-band top, the study from r²SCAN's energies, in the same gap, has (+1/0) at 2.48 eV.", "At a charge of +1, it has 4 N at 1.91 Å, where Mg had 4 N at 2.07 to 2.12 Å. At a charge of 0, with one unpaired electron and 69% of the atoms' spin on one V, it has 4 N at 1.90 to 1.92 Å, where Mg had 4 N at 2.07 to 2.12 Å.", "At a charge of 0, HSE06 leaves a force of 1.0 eV/Å, net of any in the perfect cell, on an atom, so that state might gain up to some tenths of an eV by relaxing.", "At a charge of −1 the extra electrons spread widely from each of the search's usual starting structures that settled in PBEsol, whose conduction band lies too low. So four distorted starting structures were relaxed again at a k-point where that band lies 0.18 eV higher. None gave a settled structure with those electrons localised in the gap. A DX centre isn't ruled out.", "HSE06 often makes so wide a gap too narrow, by a few tenths of an eV or, in the widest, by over 2 eV, so levels may lie further from one edge or both than is given, and one just inside the true gap may be missed."], "on_the_method": {"known_error": "Twenty donors' levels were 0.13 eV from measured ones on average, but the eight deeper than 0.1 eV were 0.3 off and the worst 1.2."}}, "run_times": {"this_property": ["Our DFT code, r²SCAN single point (12 atoms, 72 k-points): 5 s on 4 vCPUs (Intel Xeon 6975P-C).", "Our DFT code, HSE06 single point with band energies (12 atoms, 64 k-points, bands at 4 k-points): 47 s on 16 vCPUs (Intel Xeon).", "Our DFT code, r²SCAN single point with band energies (12 atoms, 126 k-points, bands at 4 k-points): 15 s on 4 vCPUs (Intel Xeon).", "Our DFT code, r²SCAN DFPT Γ-point phonons, permittivity and Born charges with their ground state (12 atoms, 96 k-points, further k-points of its own for the field's response): 87 s on 4 vCPUs (Intel Xeon Platinum 8175M).", "pydefect, finite-size charge corrections, 19 runs: 2 to 3 s each on 4 vCPUs (AMD EPYC), summing to 49 s.", "Its runs, timed or not, include those on the perfect crystal, and the semilocal search for the defect's structures."]}}